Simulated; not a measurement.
{"formula": "Y7CoSe5", "space_group": "Cmc2_1", "property": "Bader charges", "method": {"name": "r²SCAN, with Bader's analysis of the density", "program": "our DFT code", "known_error": "In our tests on over 100 crystals, our DFT code's and VASP's mean charges of an element differed by 0.01 e in the median, and by about 0.3 e at most, in perchlorates, where our DFT code's match a calculation with all the electrons."}, "notes": ["Sites are numbered by element in the order of the structure's list, and are given only where an element's atoms differ by 0.05 e or more.", "A Bader charge is not an oxidation state: in a salt it's usually smaller, and in an alloy it also counts how the atoms share the space.", "Our own script averages the atoms' charges, and gives any maximum of the density on a bond between two like atoms of a non-metal or metalloid to those atoms.", "Electrons between the atoms, as in an electride, count as an atom's unless the density has a maximum there.", "The remaining notes are on the crystal's structure and ground state.", "r²SCAN can give a metal moments that are too large, or that the real one lacks, and can choose the wrong order."], "caution": "The crystal's structure or ground state is in some doubt; see the notes after the results.", "structure": {"cell": {"a": 3.943, "b": 13.415, "c": 24.387}, "sites": [["Y", "4a", 0, 0.0398, 0], ["Y", "4a", 0, 0.1299, 0.2826], ["Y", "4a", 0, 0.1468, 0.7096], ["Y", "4a", 0, 0.2907, 0.0653], ["Y", "4a", 0, 0.3116, 0.9294], ["Y", "4a", 0, 0.3942, 0.3743], ["Y", "4a", 0, 0.4219, 0.6369], ["Co", "4a", 0, 0.3055, 0.487], ["Se", "4a", 0, 0.0454, 0.3891], ["Se", "4a", 0, 0.0635, 0.6042], ["Se", "4a", 0, 0.2141, 0.1755], ["Se", "4a", 0, 0.2302, 0.8194], ["Se", "4a", 0, 0.4887, 0.2501]], "relaxed_in": "r²SCAN", "starting_structure": "a calculated one from the Alexandria database"}, "values": {"mean_charges_e": {"Y": 1.54, "Co": -2.63, "Se": -1.62}, "charges_of_unlike_sites_e": {"Y1": 1.39, "Y2": 1.74, "Y3": 1.71, "Y4": 1.4, "Y5": 1.32, "Y6": 1.63, "Y7": 1.56, "Se1": -1.59, "Se2": -1.68, "Se3": -1.7, "Se4": -1.58, "Se5": -1.56}, "mean_basin_volumes_Å3": {"Y": 18.2, "Co": 38.0, "Se": 31.4}}, "ground_state": {"method": "r²SCAN", "program": "our DFT code", "energy_above_hull_meV_per_atom": 49, "magnetic_order": "antiferromagnetic", "kind_of_order_is_decided_in_this_method": false}, "notes_on_the_results": {"notes": ["The remaining notes are on the crystal's structure and ground state.", "The magnetic order is undecided, since the lowest states are too close to rank with confidence."]}, "run_times": {"this_property": ["Our DFT code, r²SCAN single point with Bader charges (26 atoms, 150 k-points, spin-polarised): 8.4 min on 16 vCPUs (AMD EPYC)."]}}